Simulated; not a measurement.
{"formula": "SrCo3As2", "space_group": "P-1", "property": "Bader charges", "method": {"name": "r²SCAN, with Bader's analysis of the density", "program": "our DFT code", "known_error": "In our tests on over 100 crystals, our DFT code's and VASP's mean charges of an element differed by 0.01 e in the median, and by about 0.3 e at most, in perchlorates, where our DFT code's match a calculation with all the electrons."}, "notes": ["Sites are numbered by element in the order of the structure's list, and are given only where an element's atoms differ by 0.05 e or more.", "A Bader charge is not an oxidation state: in a salt it's usually smaller, and in an alloy it also counts how the atoms share the space.", "Our own script averages the atoms' charges, and gives any maximum of the density on a bond between two like atoms of a non-metal or metalloid to those atoms.", "Electrons between the atoms, as in an electride, count as an atom's unless the density has a maximum there.", "The remaining notes are on the crystal's structure and ground state.", "r²SCAN puts the magnetic metals Cr, Fe and Co too low in energy beside many of their compounds, so one that has been made can seem unstable, most of all where that element is among its competing phases.", "r²SCAN can give a metal moments that are too large, or that the real one lacks, and can choose the wrong order."], "caution": "The crystal's structure or ground state is in some doubt; see the notes after the results.", "structure": {"cell": {"a": 7.833, "b": 7.877, "c": 8.449, "alpha": 103.02, "beta": 116.87, "gamma": 104.93}, "sites": [["Sr", "2i", 0.2227, 0.0406, 0.4384], ["Sr", "2i", 0.2336, 0.545, 0.4517], ["Co", "2i", 0.074, 0.3917, 0.9715], ["Co", "2i", 0.0944, 0.8821, 0.9732], ["Co", "2i", 0.3097, 0.6865, 0.9078], ["Co", "2i", 0.3186, 0.1726, 0.9002], ["Co", "2i", 0.4535, 0.5247, 0.1257], ["Co", "2i", 0.4663, 0.0274, 0.1276], ["As", "2i", 0.1595, 0.8416, 0.7101], ["As", "2i", 0.1785, 0.3535, 0.7349], ["As", "2i", 0.2803, 0.2376, 0.171], ["As", "2i", 0.3047, 0.7538, 0.1956]], "relaxed_in": "r²SCAN", "starting_structure": "a calculated one from the Alexandria database"}, "values": {"mean_charges_e": {"Sr": 1.39, "Co": 0.15, "As": -0.93}, "charges_of_unlike_sites_e": {"As1": -0.96, "As2": -0.89, "As3": -0.93, "As4": -0.93}, "mean_basin_volumes_Å3": {"Sr": 18.7, "Co": 12.5, "As": 23.4}}, "ground_state": {"method": "r²SCAN", "program": "our DFT code", "energy_above_hull_meV_per_atom": 95, "magnetic_order": "antiferromagnetic"}, "notes_on_the_results": {"notes": ["The remaining notes are on the crystal's structure and ground state.", "The crystal's relaxation began in space group C2/m with 12 atoms in the primitive cell, and didn't keep that symmetry.", "Against the structure on which the magnetic orders were first compared, the lowest one's relaxation strains the crystal by up to 1.5% and shifts atoms by up to 0.18 Å."]}, "run_times": {"this_property": ["Our DFT code, r²SCAN single point with Bader charges (48 atoms, 160 k-points, spin-polarised): 29 min on 32 vCPUs (Intel Xeon)."]}}